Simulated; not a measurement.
{"formula": "Mg(BC4N4)2·2H2O", "space_group": "I-42d", "property": "Bader charges", "method": {"name": "r²SCAN+rVV10, with Bader's analysis of the density", "program": "our DFT code", "known_error": "In our tests on over 100 crystals, our DFT code's and VASP's mean charges of an element differed by 0.01 e in the median, and by about 0.3 e at most, in perchlorates, where our DFT code's match a calculation with all the electrons."}, "notes": ["Sites are numbered by element in the order of the structure's list, and are given only where an element's atoms differ by 0.05 e or more.", "A Bader charge is not an oxidation state: in a salt it's usually smaller, and in an alloy it also counts how the atoms share the space.", "Our own script averages the atoms' charges, and gives any maximum of the density on a bond between two like atoms of a non-metal or metalloid to those atoms.", "The remaining notes are on the crystal's structure and ground state.", "The gap in r²SCAN+rVV10 is typically 20 to 30% too narrow, by our tests."], "structure": {"cell": {"a": 12.265, "c": 9.107}, "sites": [["Mg", "4a", 0, 0, 0], ["B", "8d", 0.2882, 0.25, 0.125], ["C", "16e", 0.1395, 0.1976, 0.5], ["C", "16e", 0.1589, 0.7098, 0.3105], ["O", "8c", 0, 0, 0.2222], ["N", "16e", 0.0898, 0.1567, 0.408], ["N", "16e", 0.0962, 0.6471, 0.27], ["H", "16e", 0.0313, 0.0562, 0.2857]], "relaxed_in": "r²SCAN+rVV10", "starting_structure": "a measured one from the Crystallography Open Database"}, "values": {"mean_charges_e": {"Mg": 1.78, "B": 2.13, "C": 0.61, "O": -1.33, "N": -1.36, "H": 0.65}, "charges_of_unlike_sites_e": {"C1": 0.58, "C2": 0.64, "N1": -1.32, "N2": -1.4}, "mean_basin_volumes_Å3": {"Mg": 4.7, "B": 2.0, "C": 12.1, "O": 20.6, "N": 22.0, "H": 1.8}}, "ground_state": {"method": "r²SCAN+rVV10", "program": "our DFT code", "energy_above_hull_meV_per_atom": 460, "magnetic_order": "none"}, "notes_on_the_results": {"notes": ["The basins leave out 4% of the cell, where the density is under 0.001 electrons per bohr³."]}, "run_times": {"this_property": ["Our DFT code, r²SCAN+rVV10 single point with Bader charges (50 atoms, 4×4×4 k-mesh): 78 s on 16 vCPUs (Intel Xeon)."]}}